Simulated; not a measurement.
{"step": "Sc(N(CH3)2)3* → Sc(N(CH3)2)2* + N(CH3)2*", "covered_by": "Sc*, 21 in the cell, or 10.3 a nm²", "face": "Al₃Sc(111)", "about": "Part of a network of reactions for the thermal atomic layer deposition of Al3Sc on itself. The slab was cut from the crystal at rev-vdW-DF2's lattice (a = 4.094 Å), and is 7.3 Å thick, with its lowest 50% of atoms held and Al and Sc outermost. In rev-vdW-DF2 it had the lowest surface energy of 9 endings of 5 low-index faces that aren't polar, each in its smallest cell, at chemical potentials midway between those of the film's equilibria with its two neighbouring solids. In rev-vdW-DF2's tests of this slab with Cl, CO and an adatom, a finer k-mesh than the energies' moved an energy of adsorption by up to 0.03 eV (2.3%), a wider cell (where the site was the same) by 0.04 eV (2.8%), and more held layers by 0.11 eV (7.6%), where the percentages are of those energies' mean size.", "method": "Plane-wave PAW DFT in our DFT code. rev-vdW-DF2 made the structures and vibrations, from starts that learned potentials proposed, and r²SCAN+rVV10, optB88-vdW and RPBE are single points on those structures. optB88-vdW is close kin to rev-vdW-DF2, so their agreement shows little. RPBE has no dispersion, so it binds large fragments too weakly, to the slab and to each other. A star marks what is adsorbed. Energies are electronic, with no zero-point energy unless they say so. PET-MAD ran with D3 dispersion. The slab is Al84Sc28, with its lowest 56 atoms held, in a cell of 2.03 nm² by 27.5 Å, with a dipole correction. Its k-mesh is 2×2 shifted for structures and 2×2 shifted for energies, which are extrapolated from a Gaussian smearing of 0.2 eV. Each energy had a search for lower electronic states. rev-vdW-DF2's also tested for a magnet, and the other methods have spin only where it found one. But r²SCAN+rVV10, which favours magnets, was tried with spin on this layer in any case. In a bond or a structure the slab's atoms are marked (s) and the layer's (l), and z is from the slab's highest atom under the layer alone. Atoms count as bonded within 1.22 times the sum of their covalent radii plus 0.1 Å, and hollows of different stacking aren't told apart. Wavenumbers are with the slab held still, so by the reduced mass the stretch of a bond to one of its atoms is too low, by up to about half where that atom is much the lighter. The layer is held still too, so the stretch of a heavy atom's bond to one of its light atoms can be several times too low. The layer serves as the surface. Its atoms stay near their places in the lowest arrangement found in which all touch the slab, and none of the slab's moves by over about 1.8 Å. Each energy is taken against that layer alone. Whatever the equation names is added to the whole layer. Whether such a layer would form, or last at a process's temperature, isn't tested here. Each reactant and product is at its lowest found, in a cell of its own with the whole layer.", "the_layer_alone_in_rev-vdW-DF2": {"copies_by_their_bonds": {"Sc to 3 Al": 14, "Sc to 1 Sc": 7}, "contacts_of_bonding_length_between_copies": {"Sc–Sc": 63}}, "search": "The learned potential PET-MAD began 18 scans and 40 guesses with the bonds half made, and refined the lowest. DFT tried 3 of its lowest paths, and a lower one may exist. Moves between sites are taken to be faster than the step.", "known_errors": ["Against 15 barriers of small molecules on Ru, Rh, Ir and NiAl, derived from measurements (three are those of functionals that match molecular beams, one of them RPBE), the mean absolute error was 0.41 eV (46% of the mean size) in rev-vdW-DF2, 0.50 (55%) in r²SCAN+rVV10, 0.35 (39%) in optB88-vdW and 0.16 (18%) in RPBE. On average rev-vdW-DF2 put the 7 from the gas 0.56 eV (77%) too low, the 5 splittings on the surface 0.29 eV (31%) too low and the 3 recombinations 0.28 eV (22%) too high. In rev-vdW-DF2, 29 differences between them of over 0.2 eV (0.87 on average) were 58% off, and 86% had the right sign. So rev-vdW-DF2 missed our pass mark (0.2 eV and 25%, with differences under 50% off and 85% right in sign). RPBE met it. Trends between faces are barely tested. No measured case had a halogen, a precursor or a large ligand, or was on Mo or a silicide.", "In all 26 whole reactions that were checked against tabulated enthalpies (of metal halides, carbonyls and RuO₄), all four methods put the way from the gaseous precursor to the film too far uphill, by a mean 1.6 to 1.9 eV a molecule (47% to 57% of the mean size). Their spread doesn't show this error, and how it's shared among the steps is unknown.", "That check is of clean faces. Among spectators only two values were checked, water's binding among O on Ru and CO's barrier to burning among O on Rh (with 0.44 of a layer, against the measured 0.5), and the mean absolute error was 0.18 eV (20% of the mean size) in rev-vdW-DF2, 0.33 (37%) in r²SCAN+rVV10, 0.18 (21%) in optB88-vdW and 0.27 (30%) in RPBE. These are too few for a pass.", "A lower arrangement may exist. A fragment that is no step's reactant has seldom had such a start.", "Of 161 random states and tops on covered faces, a search twice as long from another seed found one lower by over 0.1 eV for 29 (18%), by 1.12 eV at most, and only a higher one for 25. It found one for 1 of the 2 that had none.", "In 14 random cases with no spin in the narrower cells, VASP's r²SCAN+rVV10 gave the saddles' heights over their two ends within 0.008 eV of this program's on average (1.0% of their mean size), and 0.04 eV at worst."], "outcome": "The top is a saddle that was converged on DFT's forces, with a negative curvature along its mode. DFT relaxations from its two sides gave the structures before and after it. Those could stop at 0.05 eV/Å, so either may be a shelf and no true minimum.", "top_above_the_reactants_eV": {"covered": {"rev-vdW-DF2": 0.65, "r²SCAN+rVV10": 0.74, "optB88-vdW": 0.7, "RPBE": 0.69, "range": "0.09 eV, 13% of their mean size (0.09 eV without RPBE)"}, "clean": {"rev-vdW-DF2": 0.74, "r²SCAN+rVV10": 0.74, "optB88-vdW": 0.82, "RPBE": 0.48}}, "top_above_the_free_molecule_eV": {"covered": {"rev-vdW-DF2": -3.89, "r²SCAN+rVV10": -4.25, "optB88-vdW": -4.02, "RPBE": -2.42, "range": "1.83 eV, 50% of their mean size (0.36 eV without RPBE)", "signs": "agree"}, "clean": {"rev-vdW-DF2": -2.01, "r²SCAN+rVV10": -2.19, "optB88-vdW": -2.11, "RPBE": -0.27}}, "rise_of_the_top_from_the_clean_face_eV": {"rev-vdW-DF2": -1.88, "r²SCAN+rVV10": -2.05, "optB88-vdW": -1.9, "RPBE": -2.16, "range": "0.28 eV, 14% of their mean size (0.17 eV without RPBE)", "signs": "agree"}, "rates": {"about": "By transition-state theory, at kT/h over the highest in free energy of the top and the two sides, with no tunnelling, diffusion or count of equivalent paths. Where two fragments meet, a constant is per site, and is to be multiplied by both coverages. The adsorbate's atoms vibrate harmonically on a rigid slab, with imaginary modes and those under 50 cm⁻¹ raised to that, which understates the entropy of what is loosely bound. They leave out the layer's own vibrations and the entropy of its arrangements. The products apart have no energy here, so no rise to them is counted.", "°C": [200, 300, 400], "forward": {"rev-vdW-DF2_zero_point_change_to_the_top_eV": -0.05, "rev-vdW-DF2_prefactor_over_the_top_at_300_°C_per_s": "2.5e+12", "log10_rate_constant_per_s": {"rev-vdW-DF2": [6.0, 7.1, 7.9], "r²SCAN+rVV10": [5.1, 6.4, 7.3], "optB88-vdW": [5.5, 6.7, 7.6], "RPBE": [5.6, 6.8, 7.6], "range": [0.9, 0.7, 0.6], "range_without_RPBE": [0.9, 0.7, 0.6]}}, "from_the_gas": {"about": "Of an ideal gas that is trapped at every collision, and then either leaves or takes this step, on 15 sites a nm².", "collisions_per_site_and_s_at_10_Pa": [6100.0, 5500.0, 5100.0], "log10_chance_per_collision": {"rev-vdW-DF2": [0.0, 0.0, 0.0], "r²SCAN+rVV10": [0.0, 0.0, 0.0], "optB88-vdW": [0.0, 0.0, 0.0], "RPBE": [0.0, 0.0, 0.0], "range": [0.0, 0.0, 0.0], "range_without_RPBE": [0.0, 0.0, 0.0]}}}, "in_rev-vdW-DF2": {"apart": {"Sc(N(CH3)2)3*": "Sc to 4 Sc; N to 1 Sc (×3)"}, "along_the_path": {"before": {"eV_against_the_top_on_the_structures_mesh": -0.66, "parting_Sc1–N24_Å": 2.23, "bonded": "Sc to 4 Sc; N to 1 Sc (×3)"}, "top": {"eV_against_the_top_on_the_structures_mesh": 0.0, "parting_Sc1–N24_Å": 4.16, "bonded": "Sc to 4 Sc; N to 1 Sc (×3); C to 1 Sc"}, "after": {"eV_against_the_top_on_the_structures_mesh": -0.38, "parting_Sc1–N24_Å": 5.37, "bonded": "Sc to 3 Sc; N to 1 Sc (×2); C to 1 Sc (×2); H to 1 Sc (×2); N to 3 Sc"}}, "at_the_top": {"bonds_to_the_slab_Å": {"Sc1–Sc(l)": [2.88, 3.23, 3.27, 3.66], "N6–Sc(l)": [2.14], "N15–Sc(l)": [2.18], "C20–Sc(l)": [2.8], "N24–Sc(l)": [2.02]}, "own_bonds_Å": {"Sc1–C2": 2.69, "Sc1–N6": 2.21, "C2–N6": 1.46, "Sc1–C7": 2.8, "N6–C7": 1.46, "Sc1–N15": 2.18, "C11–N15": 1.47, "Sc1–C16": 2.67, "N15–C16": 1.47, "C20–N24": 1.46, "N24–C25": 1.45}, "bader_charge_e": -1.49, "bader_charges_e": {"Sc1": 0.73, "C2": 0.28, "N6": -1.22, "C7": 0.28, "C11": 0.29, "N15": -1.23, "C16": 0.26, "C20": 0.29, "N24": -1.21, "C25": 0.34}, "work_function_eV": {"the_layer_alone": 3.72, "with_it": 3.05}, "wavenumbers_cm-1": "24i 55 62 67 80 84 93 97 103 114 124 140 158 176 185 196 200 211 220 233 243 250 269 276 303 331 380 446 468 469 869 890 897 1020 1037 1039 1053 1058 1059 1101 1103 1111 1115 1120 1135 1183 1195 1213 1371 1378 1379 1385 1389 1393 1403 1405 1410 1411 1416 1419 1435 1440 1448 1453 1458 1476 2567 2732 2777 2806 2824 2848 2853 2859 2864 2876 2899 2906 2910 2913 2926 2933 2966 2980", "structure_Å": "Sc1 0.00 0.00 4.94; C2 1.59 -1.78 6.18; H3 1.57 -2.70 5.58; H4 0.53 -1.63 6.57; H5 2.20 -1.95 7.09; N6 2.06 -0.65 5.40; C7 2.41 0.48 6.26; H8 1.53 0.89 6.82; H9 2.84 1.30 5.67; H10 3.14 0.18 7.05; C11 -0.32 3.05 6.17; H12 0.16 2.74 7.12; H13 -1.07 3.82 6.42; H14 0.46 3.53 5.55; N15 -0.90 1.92 5.44; C16 -1.97 1.28 6.21; H17 -1.69 1.15 7.28; H18 -2.93 1.83 6.18; H19 -2.21 0.28 5.78; C20 -3.04 -3.70 5.74; H21 -2.60 -3.52 6.74; H22 -2.30 -4.30 5.16; H23 -3.93 -4.35 5.87; N24 -3.36 -2.46 5.05; C25 -4.28 -1.65 5.82; H26 -3.88 -1.41 6.82; H27 -4.50 -0.71 5.29; H28 -5.25 -2.18 5.98; Sc(l) 2.76 -0.82 3.38; Sc(l) -2.23 -2.44 3.38; Sc(l) -0.17 -0.23 2.07; Sc(l) -1.12 2.60 3.38"}}, "doubts": ["Some of these results are doubtful; see the notes after them."], "notes_on_the_results": {"doubts": ["Sc(N(CH3)2)3* has a moment in r²SCAN+rVV10 that differs from rev-vdW-DF2's by over 2 μB, so that energy may include the slab's own magnetism.", "The top has a moment in r²SCAN+rVV10 that differs from rev-vdW-DF2's by over 2 μB, so that energy may include the slab's own magnetism.", "The layer alone has a moment in r²SCAN+rVV10 that differs from rev-vdW-DF2's by over 2 μB, so that energy may include the slab's own magnetism."]}, "run_times": ["a search for a fragment's layers with the learned potential PET-MAD (147 atoms): 5,693 s on 16 vCPUs (Intel Xeon).", "anneals by molecular dynamics, and relaxations with a learned potential, and not DFT (133 atoms): 142 s on one shared H100.", "relaxations with a learned potential, and not DFT (133 atoms): 1 s on one shared H100.", "rev-vdW-DF2 relaxation of a slab in our DFT code, 5 runs (133 atoms): 104 to 1,219 s each on 16 vCPUs (AMD EPYC, Intel Xeon).", "rev-vdW-DF2 single point on a slab in our DFT code, with a search for lower electronic states, 4 runs (133 to 161 atoms): 81 to 1,582 s each on 16 vCPUs (Intel Xeon).", "a search for a fragment's poses with the learned potential PET-MAD (161 atoms): 3,055 s on 16 vCPUs (AMD EPYC).", "a search for a step's saddles with the learned potential PET-MAD (161 atoms): 5,936 s on 16 vCPUs (Intel Xeon).", "rev-vdW-DF2 search for a saddle and its ends in our DFT code, with the learned potential PET-MAD choosing the steps (161 atoms): 6,515 s on 16 vCPUs (Intel Xeon).", "r²SCAN+rVV10 single point on a slab in our DFT code, with a search for lower electronic states, 4 runs (133 to 161 atoms): 226 to 6,467 s each on 16 vCPUs (AMD EPYC, Intel Xeon).", "optB88-vdW single point on a slab in our DFT code, with a search for lower electronic states, 2 runs (133 to 161 atoms): 54 to 99 s each on 16 vCPUs (AMD EPYC).", "RPBE single point on a slab in our DFT code, with a search for lower electronic states, 2 runs (133 to 161 atoms): 66 to 141 s each on 16 vCPUs (Intel Xeon).", "rev-vdW-DF2 force constants of an adsorbate by finite differences in our DFT code, 5 runs (161 atoms): 1,070 to 3,142 s each on 16 vCPUs (AMD EPYC, Intel Xeon)."]}